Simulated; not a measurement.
{"formula": "Ba2ZnAs2", "space_group": "Ibam", "property": "shifts of the vibrations at Γ with pressure", "method": {"name": "harmonic modes at Γ, from force constants by displacements in r²SCAN+rVV10, in cells with 2% less and more volume, with the shape and atoms relaxed", "program": "The DFT code, with our own scripts for the modes and their slopes", "known_error": "In our tests on 14 insulators without moments, half of 62 measured slopes, all under 10 cm⁻¹ per GPa, were met within 0.4, and nine in ten within 1.1."}, "notes": ["A Grüneisen parameter is −d ln ν/d ln V, and a slope is that times the frequency over the bulk modulus, both at zero pressure and 0 K.", "In our tests, two codes' Grüneisen parameters differed by up to 0.15 for lines above 170 cm⁻¹, and mostly by up to 0.4 for those from 90 to 150, and none under 90 was compared. For a line near 90 cm⁻¹ that pressure softens fast, they were −5.9 and −4.4.", "Polar modes are taken at their transverse frequencies."], "caution": "The crystal's structure or ground state is in some doubt; see the notes after the results.", "values": {"highest_mode_slope_cm-1_per_GPa": 6.5, "highest_mode_gruneisen_parameter": 1.44, "least_gruneisen_parameter_of_modes_from_50_cm-1": 0.2, "modes": [{"frequency_cm-1": 67, "symmetry": "B3u", "allowed_in": "infrared", "gruneisen_parameter": 2.0, "slope_cm-1_per_GPa": 3.1, "kinetic_energy_and_motion": "Ba 87%"}, {"frequency_cm-1": 67, "symmetry": "B3g", "allowed_in": "Raman", "gruneisen_parameter": 1.6, "slope_cm-1_per_GPa": 2.5, "kinetic_energy_and_motion": "Ba 93%"}, {"frequency_cm-1": 71, "symmetry": "B1g", "allowed_in": "Raman", "gruneisen_parameter": 0.7, "slope_cm-1_per_GPa": 1.1, "kinetic_energy_and_motion": "Ba 74%, As 25%"}, {"frequency_cm-1": 74, "symmetry": "B2u", "allowed_in": "infrared", "gruneisen_parameter": 1.6, "slope_cm-1_per_GPa": 2.8, "kinetic_energy_and_motion": "Ba 83%"}, {"frequency_cm-1": 77, "symmetry": "B1g", "allowed_in": "Raman", "gruneisen_parameter": 1.5, "slope_cm-1_per_GPa": 2.7, "kinetic_energy_and_motion": "Ba 85%"}, {"frequency_cm-1": 77, "symmetry": "Ag", "allowed_in": "Raman", "gruneisen_parameter": 0.9, "slope_cm-1_per_GPa": 1.7, "kinetic_energy_and_motion": "Ba 94%"}, {"frequency_cm-1": 82, "symmetry": "Au", "allowed_in": "neither Raman nor infrared", "gruneisen_parameter": 1.2, "slope_cm-1_per_GPa": 2.2, "kinetic_energy_and_motion": "Ba 98%"}, {"frequency_cm-1": 85, "symmetry": "B2g", "allowed_in": "Raman", "gruneisen_parameter": 1.7, "slope_cm-1_per_GPa": 3.3, "kinetic_energy_and_motion": "Ba 85%, Zn 15%"}, {"frequency_cm-1": 92, "symmetry": "B1g", "allowed_in": "Raman", "gruneisen_parameter": 1.9, "slope_cm-1_per_GPa": 4.0, "kinetic_energy_and_motion": "As 74%, Ba 23%"}, {"frequency_cm-1": 96, "symmetry": "B1u", "allowed_in": "infrared", "gruneisen_parameter": 1.6, "slope_cm-1_per_GPa": 3.6, "kinetic_energy_and_motion": "Ba 44%, As 40%, Zn 16%"}, {"frequency_cm-1": 98, "symmetry": "Ag", "allowed_in": "Raman", "gruneisen_parameter": 0.8, "slope_cm-1_per_GPa": 1.8, "kinetic_energy_and_motion": "Ba 82%, As 18%"}, {"frequency_cm-1": 103, "symmetry": "B3u", "allowed_in": "infrared", "gruneisen_parameter": 1.6, "slope_cm-1_per_GPa": 3.7, "kinetic_energy_and_motion": "As 66%, Ba 34%"}, {"frequency_cm-1": 112, "symmetry": "B2u", "allowed_in": "infrared", "gruneisen_parameter": 1.2, "slope_cm-1_per_GPa": 3.0, "kinetic_energy_and_motion": "As 89%"}, {"frequency_cm-1": 114, "symmetry": "B3g", "allowed_in": "Raman", "gruneisen_parameter": 0.5, "slope_cm-1_per_GPa": 1.3, "kinetic_energy_and_motion": "As 62%, Zn 37%"}, {"frequency_cm-1": 114, "symmetry": "B2g", "allowed_in": "Raman", "gruneisen_parameter": 0.2, "slope_cm-1_per_GPa": 0.4, "kinetic_energy_and_motion": "As 49%, Zn 42%"}, {"frequency_cm-1": 117, "symmetry": "Ag", "allowed_in": "Raman", "gruneisen_parameter": 1.7, "slope_cm-1_per_GPa": 4.6, "kinetic_energy_and_motion": "As 77%, Ba 23%"}, {"frequency_cm-1": 124, "symmetry": "B2u", "allowed_in": "infrared", "gruneisen_parameter": 1.4, "slope_cm-1_per_GPa": 4.0, "kinetic_energy_and_motion": "Ba 53%, As 37%"}, {"frequency_cm-1": 132, "symmetry": "B1g", "allowed_in": "Raman", "gruneisen_parameter": 0.8, "slope_cm-1_per_GPa": 2.5, "kinetic_energy_and_motion": "As 60%, Zn 28%"}, {"frequency_cm-1": 133, "symmetry": "B3u", "allowed_in": "infrared", "gruneisen_parameter": 1.4, "slope_cm-1_per_GPa": 4.3, "kinetic_energy_and_motion": "As 74%, Ba 16%"}, {"frequency_cm-1": 153, "symmetry": "Au", "allowed_in": "neither Raman nor infrared", "gruneisen_parameter": 1.2, "slope_cm-1_per_GPa": 4.2, "kinetic_energy_and_motion": "As 98%"}, {"frequency_cm-1": 155, "symmetry": "B1u", "allowed_in": "infrared", "gruneisen_parameter": 1.5, "slope_cm-1_per_GPa": 5.3, "kinetic_energy_and_motion": "Zn 70%, As 30%; stretches Zn–As"}, {"frequency_cm-1": 159, "symmetry": "B3g", "allowed_in": "Raman", "gruneisen_parameter": 1.6, "slope_cm-1_per_GPa": 6.0, "kinetic_energy_and_motion": "Zn 57%, As 36%; stretches Zn–As"}, {"frequency_cm-1": 161, "symmetry": "B2g", "allowed_in": "Raman", "gruneisen_parameter": 1.7, "slope_cm-1_per_GPa": 6.2, "kinetic_energy_and_motion": "As 50%, Zn 43%; stretches Zn–As"}, {"frequency_cm-1": 172, "symmetry": "Ag", "allowed_in": "Raman", "gruneisen_parameter": 1.4, "slope_cm-1_per_GPa": 5.6, "kinetic_energy_and_motion": "As 99%; stretches Zn–As"}, {"frequency_cm-1": 176, "symmetry": "B3u", "allowed_in": "infrared", "gruneisen_parameter": 1.22, "slope_cm-1_per_GPa": 5.0, "kinetic_energy_and_motion": "Zn 66%, As 27%; stretches Zn–As"}, {"frequency_cm-1": 179, "symmetry": "B2u", "allowed_in": "infrared", "gruneisen_parameter": 1.39, "slope_cm-1_per_GPa": 5.7, "kinetic_energy_and_motion": "Zn 60%, As 35%; stretches Zn–As"}, {"frequency_cm-1": 197, "symmetry": "B1g", "allowed_in": "Raman", "gruneisen_parameter": 1.44, "slope_cm-1_per_GPa": 6.5, "kinetic_energy_and_motion": "Zn 57%, As 38%; stretches Zn–As"}], "bulk_modulus_GPa": 43, "percent_change_of_axes_for_1_percent_of_volume": {"a": 0.34, "b": 0.33, "c": 0.33}}, "structure": {"cell": {"a": 6.873, "b": 13.428, "c": 6.545}, "sites": [["Ba", "8j", 0.1959, 0.3609, 0], ["Zn", "4a", 0, 0, 0.25], ["As", "8j", 0.2012, 0.1074, 0]], "relaxed_in": "r²SCAN+rVV10", "starting_structure": "a measured one from the Crystallography Open Database"}, "ground_state": {"method": "r²SCAN+rVV10", "program": "dft", "energy_above_hull_meV_per_atom": 0, "magnetic_order": "none"}, "notes_on_the_results": {"notes": ["A separate calculation of its harmonic spectrum, by frozen waves, found no imaginary mode at its own wavevectors.", "The remaining notes are on the crystal's structure and ground state.", "Learned potentials relaxed some other structures of this formula and put them higher, and DFT didn't calculate them, so one may still be lower.", "At its size, the gap in r²SCAN+rVV10 is typically 20 to 40% too narrow, by our tests, and can be under half the real one."]}, "run_times": {"this_property": ["r²SCAN+rVV10 relaxation in a fixed cell, 6 runs (10 atoms, 128 k-points): from 6 s (1 step) to 13 s (4 steps) on 16 vCPUs (AMD EPYC), summing to 59 s.", "r²SCAN+rVV10 finite-difference Γ-point phonons with their ground state, 3 runs (10 atoms, 75 k-points): 42 to 46 s each on 16 vCPUs (AMD EPYC), summing to 2.2 min.", "Together these used 51 vCPU-minutes."]}}